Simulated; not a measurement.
{"film": "HfSi", "face": "HfSi(210)", "precursor": "Hf(N(CH3)2)3Cp", "co_reactants": ["SiCl4", "H2"], "abbreviations": {"CpH": "cyclopentadiene, C5H6", "Cp": "cyclopentadienyl, C5H5"}, "about": "A calculated cycle of thermal atomic layer deposition (ALD), in growth on one face of the film itself, so it says nothing of nucleation on another material. Its values are calculated, and use a measurement only where they say so. The precursor and the process may never have been tried, and volatility wasn't calculated. * marks an adsorbed species, (g) a gas and (s) a solid. Formulas show which atoms are joined, and no multiple bonds.", "caveat": "In rev-vdW-DF2's tests of this slab with Cl, CO and an adatom, a finer k-mesh than the energies' moved an energy of adsorption by up to 0.004 eV (0.2%), a wider cell (where the site was the same) by 0.009 eV (0.5%), and more held layers by 0.07 eV (4.1%), where the percentages are of those energies' mean size.", "series": ["Thermal ALD on HfSi(210) with SiCl4 and then H2, in which the metal's precursor changes", "Thermal ALD on HfSi(210) from Hf(N(CH3)2)3Cp, in which the co-reactant changes", "Thermal ALD from Hf(N(CH3)2)3Cp and SiCl4 and then H2, in which the film or its face changes"], "conditions": "Hf(N(CH3)2)3Cp at 10 Pa for 2 s, then SiCl4 at 100 Pa for 10 s, then H2 at 100 Pa for 10 s, each followed by 5 s in vacuum.", "method": {"slab": "The slab was cut from the crystal at rev-vdW-DF2's lattice (a = 6.878, b = 3.778, c = 5.234 Å), and is 6.0 Å thick, with its lowest 42% of atoms held and Si outermost. In rev-vdW-DF2 it had the lowest surface energy of 39 endings of 9 low-index faces that aren't polar, each in its smallest cell, at chemical potentials midway between those of the film's equilibria with its two neighbouring solids.", "dft": "Plane-wave PAW DFT in our DFT code. Each adsorbed fragment and each step was calculated alone on a slab about 11 to 14 Å wide. Learned potentials proposed poses and paths, and rev-vdW-DF2 gave the structures and the adsorbates' harmonic vibrations. r²SCAN+rVV10, optB88-vdW and RPBE are single points on those. optB88-vdW is close kin to rev-vdW-DF2, so their agreement shows little. RPBE has no dispersion, and can leave a molecule unbound on those structures, which acts as a false barrier to its landing, so its kinetics means little for bulky precursors.", "network": "The steps were listed by rule: the loss of each ligand, the scissions of small fragments, chosen transfers of H and of ligands, and the ways to volatile products. A step outside that list may be faster. A metal complex or silane that any of our cycles doses is taken only in the pose in which it lands, even where a step makes it on the face. Some have a form that is lower by 0.2 to about 2 eV, so such a step can be far too slow. A larger ligand breaks down only by the one or two routes that a rough search with the learned potential PET-MAD found easiest, and takes H in one order. That choice matters: for one Ru precursor, adding other cycles' carbon fragments cut the growth 7 to 600 times, and the precursor's own deposition thousands of times.", "rates": "Harmonic transition-state theory, on the adsorbates' own modes less a saddle's lowest, with those under 50 cm⁻¹ raised to that, and ideal gases with their full entropy. There's no tunnelling, and equivalent paths count once. Diffusion and a molecule's landing in its adsorbed state are assumed to have no barrier. An atom joins or leaves a solid, with no barrier, as a bare adatom. On a flat face a lone one usually lies well above the solid, so the last ligand may leave more easily at a real step or island. A metal atom can also do so with one of the face's O, as at a kink, and in a further run with one halogen. Either can give etching, which may or may not be real. Where DFT's layers of a compound film's own elements, or of Al or Zn, gather into islands, atoms also pass straight between those and the solids, which can speed etching as well as growth, though a step's values are a lone adatom's. Other atoms first have to leave theirs.", "simulation": "Our own mean-field rate equations, with 15 sites a nm² and nothing fitted to measurements, ran from the clean face for up to 100 cycles. Residues can go on building up for thousands, so even a growth that isn't marked as still changing may later fall, or stop. By-products never return, one with a metal, Si or B but no C or H leaves no faster than its vapour pressure in that functional allows (where it isn't also a reactant, and the calculated solids and 100 Pa of O2 can make it up; RPBE's is often many powers of ten above the others', and can give false etching), and the face keeps its structure. In a cycle, residues stay on top and block the face, and a solid that their chemical potentials favour is only noted. The precursor was also run by itself, on the steps that all its cycles on this face share, and once more with its metal's carbides, nitrides, oxides and phosphides free to grow and one atomic layer of the film within reach. Any carbon of its own can also become graphite, with no barrier, in a third such run, and in no other. In those three its own O, and its N except on a nitride, are crowded as its other fragments are. No other solid has a surface of its own, so the model can miss the growth of an oxide that ends a real window. The cycles ended sooner only where they repeated exactly, or were very slow to integrate. Any others are marked as still changing if their deposit varied by over 5% plus 0.005 atoms a nm² in the last 30, unless they swing. A swing's mean can depend on the time steps. The metal and each calculated compound of the film's two elements can grow, with no barrier to nucleation or to mixing, though a bare metal atom reaches a compound only through its pure solid, and one atomic layer of the earlier film can react in each cycle, or in the whole of a reactant's run by itself. Many windows rest on that depth. Si or B that nothing takes up stays adsorbed, so its dose limits itself by assumption. Bare foreign adatoms that are under 1e-20 a site name no solid, unless the face also holds islands of them, or bare carbon chains.", "crowding": "A fragment's binding weakens as in DFT's layers of it, or of one with the same two or more atoms other than H, and steeply beyond the densest, which a small cell can make too sharp for a large ligand. Any other, and NH3, is raised by the layer's spreading pressure times its van der Waals footprint, and if it's volatile by at most its binding. Any attraction in DFT's layers is left out, unless single atoms gather into islands. A gas with a calculated vapour pressure counts as volatile above 1e-4 Pa, a sharp switch that can itself start or stop the growth. Only this cycle's own layers lend their curves, so another cycle on this face may crowd the same fragment differently. A molecule that may lie on top of the layer takes almost no room, so one that evaporates slowly can pile up past a layer. A metal complex's saddle is raised as its reactants are, and any other by the mean of its two sides. There are no hydrogen bonds between unlike species, so NH3 and H2O are hindered too much. In 5678 of our rev-vdW-DF2 calculations of a fragment or a saddle in a layer of another, made after this rule was chosen, the mean rise was 0.52 eV, and 0.80 eV by this rule, whose mean error was 0.50 eV (77% of the rises' mean size). 40% of those layers were of O, CO, Cl or F, and 75% on pure metals. A full layer can jam, since a step's products need their whole size in it, which can give a false lack of growth. Growth can be very sensitive to those sizes: making one residue 7% smaller cut one cycle's a hundredfold, and giving fragments that differ only in H their own sizes, in place of one, moved some onsets by over 200 K, in several functionals alike. The model also assumes that H crowds only H, that bare metal atoms crowd only each other, that a co-reactant's own O, N, halogen, Si, B, Al or Zn species crowd only each other (but for O beside a halide or oxide precursor), and that all the rest crowd each other. In DFT's layers those groups do crowd each other. The assumption stands in for a real layer's defects and for reactions on top of it, so the groups' amounts can add up to more than a real face holds. One further run has a single group. Where a layer was calculated in two cells, and its lone fragment binds more strongly in the wider one than in the narrower, that gain is left out, as is any smaller repulsion."}, "checks_against_measurements": ["This model missed our pass mark against published processes (70% of each outcome right, and temperatures within 50 K, better than guessing their median and 75% in order). So did an earlier version, whose cases guided its changes. It ran at its own doses, on flat faces, and is fitted to no case, but wasn't built blind to any. Growth counted, self-limited or not, at any temperature that the paper tried, unless one foreign solid stayed favoured. The figures are rev-vdW-DF2's. Its new cases are too few for a pass. Of 6 processes that grew the metal, it grew it in 3, but all of those are just old cases with one more dose. In 6 that grew an oxide or a nitride, it grew no metal, but nothing else either. For 7 precursors, its temperatures of decomposition were a mean 219 K from the published ones (42% of the absolute temperature; +162 K with its sign), or 120 K (23%; +40 K) if their carbon can become graphite, against 85 K for guessing their median. Many of the published ones are only upper bounds, and one is disputed. On the old cases, which are no test of the changes, it grew the metal in 19 of the 24 that did (RPBE in 4, and rev-vdW-DF2 in 2 if every adsorbate crowds every other), and wrongly in 3 of the 11 that didn't. It was off by 78 K (16%; +58 K) in 18 lowest reported temperatures of growth, against 47 K for guessing, and by 267 K (50%; +255 K) in 8 of decomposition, or 126 K (24%; +37 K) with graphite, against 86 K. Temperatures outside 50 to 650 °C count as those ends, and without graphite 9 of the 15 precursors didn't decompose below 650 °C. Most of the processes that grew the metal burn the ligands of Ru, Rh or Ir, and none confirms the model's growth from a chloride, or of a silicide or an aluminide.", "The model also missed our pass mark on published processes for Co, Cu, Ni, Pt, W and four nitrides, with no silicide or aluminide among them. They were listed beforehand, but the model was then changed after runs on closely related cycles, and a few weren't calculated. In rev-vdW-DF2 it grew the metal in 13 of 15 that did (7 if every adsorbate crowds every other, and 4 in RPBE), though two of those were only a Cu precursor's own decomposition. The count stayed at 13 until more of nitrogen's steps were added, which made it 14, but that came after these results had been seen, so the gain is no test. It grew the metal in just 2 of 12 more that had been set aside as poorer tests. It grew a conducting nitride in 2 of 10 that did, and only from 450 °C. Of 28 that gave an oxide, another nitride or nothing, it wrongly grew the conductor in 11 (4 with that crowding), and nothing in 14. With O₂ or O₃ as the only co-reactant, all 12 processes of Co, Cu, Ni and W really gave oxides, but it gave the metal in 7. It was off by a mean 122 K (23% of the absolute temperature; +89 K with its sign) in 11 lowest reported temperatures of growth, most of all on the nitrides, against 79 K for guessing their median. In 11 temperatures of decomposition, many only bounds and none on Cu or Ni, it was off by 264 K (51%; +264 K), or 135 K (26%; +84 K) with graphite, against 66 K. Those figures count as 650 °C the 2 that didn't grow below that, and the 7 that didn't decompose (1 with graphite).", "Against the tabulated enthalpies of 26 whole reactions of 12 precursors (halides, carbonyls and RuO₄), for each molecule of precursor, the mean absolute error was 1.57 eV (47% of the mean size) in rev-vdW-DF2, 1.59 (47%) in r²SCAN+rVV10, 1.94 (57%) in optB88-vdW and 1.76 (52%) in RPBE. Every one was too far uphill in every method, so the methods' spread doesn't show this error. VASP repeated three of them in all but RPBE, and was a further 0.05 to 0.36 eV uphill (2% to 13% of the error). In rev-vdW-DF2, 93 differences between them of over 0.3 eV (5.1 on average) were 15% off, and 95% had the right sign. So rev-vdW-DF2 missed our pass mark (0.5 eV and 15%). For 3 that burn two precursors' ligands, the mean absolute error was 5.53 eV (8.9% of the mean size) in rev-vdW-DF2, 4.46 (7.1%) in r²SCAN+rVV10, 5.67 (9.1%) in optB88-vdW and 4.88 (7.8%) in RPBE. So rev-vdW-DF2 missed our pass mark (the same).", "Against 15 barriers of small molecules on Ru, Rh, Ir and NiAl, derived from measurements (three are those of functionals that match molecular beams, one of them RPBE), the mean absolute error was 0.41 eV (46% of the mean size) in rev-vdW-DF2, 0.50 (55%) in r²SCAN+rVV10, 0.35 (39%) in optB88-vdW and 0.16 (18%) in RPBE. On average rev-vdW-DF2 put the 7 from the gas 0.56 eV (77%) too low, the 5 splittings on the surface 0.29 eV (31%) too low and the 3 recombinations 0.28 eV (22%) too high. In rev-vdW-DF2, 29 differences between them of over 0.2 eV (0.87 on average) were 58% off, and 86% had the right sign. So rev-vdW-DF2 missed our pass mark (0.2 eV and 25%, with differences under 50% off and 85% right in sign). RPBE met it. Trends between faces are barely tested. No measured case had a halogen, a precursor or a large ligand, or was on Mo or a silicide.", "Against 9 binding energies of H, O and small molecules on Ru, Rh and Ir, derived from measurements, the mean absolute error was 0.33 eV (29% of the mean size) in rev-vdW-DF2, 0.49 (43%) in r²SCAN+rVV10, 0.33 (29%) in optB88-vdW and 0.29 (25%) in RPBE. In rev-vdW-DF2, all of them were too strong. RPBE's error is mostly that of NH₃ and two alkanes, which it binds too weakly or not at all. In rev-vdW-DF2, 7 differences between them of over 0.2 eV (0.61 on average) were 25% off, and 100% had the right sign. So rev-vdW-DF2 missed our pass mark (0.2 eV and 25%, with differences under 50% off and 85% right in sign). Trends between faces are barely tested. No measured case had a halogen, a precursor or a large ligand, or was on Mo or a compound."], "this_network": {"fragments": 111, "steps": {"with a saddle": 158, "with no saddle on their lowest proposed path": 2, "with an estimated top": 5, "dropped, since a fragment of theirs falls apart by itself": 2, "left out for want of a value": 1}, "layers": 20, "left_out": ["SiCl* + H* → HCl* + Si*"]}, "how_steps_are_given": "Each functional's list is the reaction energy and the barrier (electronic, in eV), and log10 of the rate constant per second at 200, 300 and 400 °C. All are for the bare face, and count from reactants that lie apart, so crowding changes them. A rate is the constant times each reactant's coverage, and a landing's is for one site at its dose's pressure. The bonds and the prefactor are rev-vdW-DF2's, and the prefactor goes with the electronic barrier at 300 °C. The lists of fastest steps rank only scissions, chosen transfers and desorption, and not additions or most other reverse steps, which may be faster.", "cycle": {"simulation": "rev-vdW-DF2's at 475 °C", "outcome": "self-limited growth, with solid HfC favoured", "its last cycle's balance for each Hf atom, to two figures, without traces but with side reactions, which an endless supply of gas can make huge": "Hf(N(CH3)2)3Cp(g) + 5.6 SiCl4(g) + 6.3 H2(g) → 0.02 Hf5Si4(s) + 0.88 HfSi(s) + 4.7 SiCl2(g) + 2.1 C2H4(g) + 0.7 C2H2(g) + 2.9 HCN(g) + 2.4 CH4(g) + 13 HCl(g)", "route": "One closed route along that cycle's net flows, for one unit of HfSi. Others run beside it, so its net reaction needn't be the balance. On balance this route takes up no H2.", "net": {"reaction": "Hf(N(CH3)2)3Cp(g) + SiCl4(g) → HfSi(s) + 4 C2H4(g) + 3 HCN(g) + 4 HCl(g)", "electronic energy, and free energy at 200, 300 and 400 °C with each gas at 1 bar, in eV": {"rev-vdW-DF2": [11.29, 3.84, 2.48, 1.12], "r²SCAN+rVV10": [12.23, 4.78, 3.42, 2.07], "optB88-vdW": [11.4, 3.96, 2.6, 1.24], "RPBE": [9.09, 1.65, 0.28, -1.07]}, "agreement": "The functionals agree on the sign at 300 °C, where they differ by up to 3.14 eV, or 143% of its mean size."}, "doses": [{"dose": "Hf(N(CH3)2)3Cp", "sum": "4 HfSi(s) + Hf(N(CH3)2)3Cp(g) → Hf5Si4(s) + 3 HCN(g) + 10 H2(g) + 4 C2*", "steps": [{"step": "Hf(N(CH3)2)3Cp(g) → Hf(N(CH3)2)3(Cp)*", "rev-vdW-DF2": [-1.62, 0.0, 3.6, 3.6, 3.5], "r²SCAN+rVV10": [-1.8, 0.0, 3.6, 3.6, 3.5], "optB88-vdW": [-1.76, 0.0, 3.6, 3.6, 3.5], "RPBE": [0.55, 0.55, -10.7, -9.4, -8.6]}, {"step": "Hf(N(CH3)2)3(Cp)* → Hf(N(CH3)2)3* + (Cp)*", "note": "Its top is the highest of several saddles.", "rev-vdW-DF2": [-1.59, 0.48, 7.8, 8.7, 9.3], "r²SCAN+rVV10": [-1.55, 0.48, 7.8, 8.7, 9.3], "optB88-vdW": [-1.5, 0.46, 8.0, 8.9, 9.5], "RPBE": [-1.31, 0.61, 6.4, 7.5, 8.3], "bonds_at_the_saddle": "Hf–C 2.45 Å", "log10_prefactor": 12.9}, {"step": "Hf(N(CH3)2)3* → Hf(N(CH3)2)2* + N(CH3)2*", "rev-vdW-DF2": [0.84, 1.38, -0.5, 2.0, 3.8], "r²SCAN+rVV10": [0.99, 1.57, -2.6, 0.3, 2.4], "optB88-vdW": [0.89, 1.34, -0.1, 2.4, 4.1], "RPBE": [0.78, 1.11, 2.3, 4.4, 5.8], "bonds_at_the_saddle": "Hf–N 3.79 Å", "log10_prefactor": 14.1}, {"step": "Hf(N(CH3)2)2* → Hf(CH3NCH2)(N(CH3)2)* + H*", "rev-vdW-DF2": [0.06, 0.65, 7.2, 8.2, 8.9], "r²SCAN+rVV10": [0.03, 0.69, 6.7, 7.8, 8.5], "optB88-vdW": [0.06, 0.69, 6.8, 7.8, 8.6], "RPBE": [0.14, 0.75, 6.1, 7.3, 8.1], "bonds_at_the_saddle": "C–H 1.56 Å", "log10_prefactor": 13.9}, {"step": "Hf(CH3NCH2)(N(CH3)2)* → Hf(N(CH3)2)* + CH3NCH2*", "rev-vdW-DF2": [1.18, 1.65, -3.5, -0.4, 1.8], "r²SCAN+rVV10": [1.4, 1.91, -6.2, -2.7, -0.2], "optB88-vdW": [1.33, 1.68, -3.8, -0.6, 1.6], "RPBE": [1.46, 1.46, -3.0, -0.3, 1.7], "bonds_at_the_saddle": "Hf–N 3.72 Å", "log10_prefactor": 14.1}, {"step": "(Cp)* → cyclo[CCHCHCHCH]* + H*", "rev-vdW-DF2": [0.02, 1.38, -0.3, 1.9, 3.5], "r²SCAN+rVV10": [-0.01, 1.49, -1.5, 0.9, 2.7], "optB88-vdW": [0.13, 1.5, -1.7, 0.8, 2.6], "RPBE": [0.35, 1.67, -3.5, -0.7, 1.3], "bonds_at_the_saddle": "C–H 1.59 Å", "log10_prefactor": 14.0}, {"step": "cyclo[CCHCHCHCH]* → CHCHCHCHC*", "rev-vdW-DF2": [0.33, 1.84, -5.3, -2.0, 0.4], "r²SCAN+rVV10": [0.29, 1.92, -6.0, -2.6, -0.2], "optB88-vdW": [0.33, 1.85, -5.3, -2.0, 0.3], "RPBE": [0.52, 1.93, -6.1, -2.7, -0.3], "bonds_at_the_saddle": "C–C 2.06 Å", "log10_prefactor": 14.2}, {"step": "CHCHCHCHC* → CHCHCHC* + CH*", "rev-vdW-DF2": [0.11, 1.11, 1.9, 3.9, 5.2], "r²SCAN+rVV10": [0.07, 1.13, 1.7, 3.7, 5.1], "optB88-vdW": [0.1, 1.11, 1.8, 3.8, 5.2], "RPBE": [0.13, 1.18, 1.1, 3.2, 4.7], "bonds_at_the_saddle": "C–C 2.24 Å", "log10_prefactor": 13.6}, {"step": "Hf(N(CH3)2)* → Hf(CH3NCH2)* + H*", "rev-vdW-DF2": [0.21, 0.85, 6.1, 7.5, 8.5], "r²SCAN+rVV10": [0.22, 0.9, 5.6, 7.1, 8.1], "optB88-vdW": [0.23, 0.85, 6.2, 7.6, 8.5], "RPBE": [0.03, 0.59, 8.9, 9.8, 10.5], "bonds_at_the_saddle": "C–H 1.64 Å", "log10_prefactor": 15.0}, {"step": "Hf(CH3NCH2)* → Hf* + CH3NCH2*", "rev-vdW-DF2": [1.04, 1.27, -1.5, 0.9, 2.5], "r²SCAN+rVV10": [1.3, 1.51, -4.0, -1.3, 0.7], "optB88-vdW": [1.11, 1.31, -2.0, 0.5, 2.2], "RPBE": [1.51, 1.75, -6.6, -3.4, -1.1], "bonds_at_the_saddle": "Hf–N 3.95 Å", "log10_prefactor": 12.0}, {"step": "CHCHCHC* → CHCHC* + CH*", "rev-vdW-DF2": [0.25, 1.31, -0.2, 2.1, 3.7], "r²SCAN+rVV10": [0.22, 1.42, -1.5, 1.1, 2.9], "optB88-vdW": [0.21, 1.28, 0.1, 2.4, 4.0], "RPBE": [0.33, 1.44, -1.6, 0.9, 2.8], "bonds_at_the_saddle": "C–C 2.10 Å", "log10_prefactor": 13.6}, {"step": "N(CH3)2* → CH3NCH2* + H*", "rev-vdW-DF2": [0.18, 0.87, 4.3, 5.6, 6.6], "r²SCAN+rVV10": [0.19, 0.95, 3.5, 5.0, 6.0], "optB88-vdW": [0.33, 0.95, 3.4, 4.9, 6.0], "RPBE": [0.66, 1.19, 0.9, 2.8, 4.2], "bonds_at_the_saddle": "C–H 1.74 Å", "log10_prefactor": 13.3}, {"step": "CH3NCH2* → CH3NCH* + H*", "times": "3", "rev-vdW-DF2": [0.09, 0.56, 8.5, 9.3, 9.9], "r²SCAN+rVV10": [0.09, 0.59, 8.2, 9.1, 9.7], "optB88-vdW": [0.06, 0.58, 8.2, 9.1, 9.8], "RPBE": [0.17, 0.65, 7.5, 8.6, 9.3], "bonds_at_the_saddle": "C–H 1.64 Å", "log10_prefactor": 14.3}, {"step": "CH3NCH* → CH3N* + CH*", "times": "3", "rev-vdW-DF2": [-0.93, 0.99, 3.5, 5.2, 6.5], "r²SCAN+rVV10": [-1.05, 1.03, 3.0, 4.9, 6.1], "optB88-vdW": [-0.97, 0.98, 3.5, 5.3, 6.5], "RPBE": [-0.9, 2.5, 4.4, 5.8], "bonds_at_the_saddle": "C–N 2.01 Å", "log10_prefactor": 13.9}, {"step": "CHCHC* → CHC* + CH*", "rev-vdW-DF2": [0.7, 1.68, -3.4, -0.3, 1.8], "r²SCAN+rVV10": [0.64, 1.76, -4.2, -1.1, 1.2], "optB88-vdW": [0.69, 1.66, -3.2, -0.2, 1.9], "RPBE": [0.67, 1.62, -2.7, 0.2, 2.2], "bonds_at_the_saddle": "C–C 2.09 Å", "log10_prefactor": 14.4}, {"step": "CH3N* → CH2N* + H*", "times": "3", "rev-vdW-DF2": [0.57, 0.92, 4.2, 5.7, 6.7], "r²SCAN+rVV10": [0.62, 0.99, 3.5, 5.0, 6.2], "optB88-vdW": [0.6, 0.99, 3.5, 5.0, 6.2], "RPBE": [0.74, 2.5, 4.3, 5.5], "bonds_at_the_saddle": "C–H 1.73 Å", "log10_prefactor": 13.7}, {"step": "CH2N* → HCN* + H*", "times": "3", "rev-vdW-DF2": [0.64, 1.17, 2.4, 4.4, 5.7], "r²SCAN+rVV10": [0.63, 1.28, 1.2, 3.4, 4.9], "optB88-vdW": [0.73, 1.21, 2.0, 4.0, 5.4], "RPBE": [0.77, 1.21, 2.0, 4.0, 5.4], "bonds_at_the_saddle": "C–H 1.55 Å", "log10_prefactor": 14.7}, {"step": "CHC* → C2* + H*", "rev-vdW-DF2": [0.2, 1.01, 3.7, 5.4, 6.6], "r²SCAN+rVV10": [0.22, 1.11, 2.7, 4.5, 5.9], "optB88-vdW": [0.2, 1.0, 3.8, 5.5, 6.7], "RPBE": [0.35, 1.17, 2.1, 4.0, 5.4], "bonds_at_the_saddle": "C–H 1.87 Å", "log10_prefactor": 14.3}, {"step": "HCN* → HCN(g)", "times": "3", "rev-vdW-DF2": [1.78, 1.78, -1.5, 1.7, 4.0], "r²SCAN+rVV10": [1.94, 1.94, -3.2, 0.4, 2.8], "optB88-vdW": [1.68, 1.68, -0.4, 2.6, 4.7], "RPBE": [0.96, 0.96, 7.3, 9.0, 10.2], "log10_prefactor": 17.4}, {"step": "CH* → C* + H*", "times": "6", "rev-vdW-DF2": [0.78, 1.69, -3.8, -0.9, 1.2], "r²SCAN+rVV10": [0.95, 1.84, -5.4, -2.1, 0.1], "optB88-vdW": [0.75, 1.73, -4.2, -1.2, 0.9], "RPBE": [1.01, 1.78, -4.7, -1.6, 0.6], "bonds_at_the_saddle": "C–H 1.79 Å", "log10_prefactor": 14.0}, {"step": "2 C* → C2*", "times": "3", "rev-vdW-DF2": [-0.84, 0.83, 4.7, 6.2, 7.3], "r²SCAN+rVV10": [0.84, 4.5, 6.1, 7.2], "optB88-vdW": [-0.7, 0.85, 4.5, 6.1, 7.1], "RPBE": [0.67, 6.4, 7.6, 8.4], "bonds_at_the_saddle": "C–C 2.42 Å", "log10_prefactor": 13.5}, {"step": "2 H* → H2*", "times": "10", "rev-vdW-DF2": [0.09, 0.67, 6.5, 7.7, 8.6], "r²SCAN+rVV10": [0.1, 0.71, 6.1, 7.4, 8.3], "optB88-vdW": [0.05, 0.66, 6.6, 7.8, 8.6], "RPBE": [-0.03, 0.62, 7.1, 8.2, 9.0], "bonds_at_the_saddle": "H–H 1.29 Å", "log10_prefactor": 13.6}, {"step": "H2* → H2(g)", "times": "10", "rev-vdW-DF2": [0.38, 0.38, 11.0, 11.6, 11.9], "r²SCAN+rVV10": [0.44, 0.44, 10.4, 11.1, 11.5], "optB88-vdW": [0.37, 0.37, 11.2, 11.7, 12.1], "RPBE": [0.18, 0.18, 13.0, 13.1, 13.1], "log10_prefactor": 14.9}, {"step": "Hf* → Hf(s)", "reaction_energy_eV": {"rev-vdW-DF2": -1.46, "r²SCAN+rVV10": -1.71, "optB88-vdW": -1.49, "RPBE": -1.51}}, {"step": "5 HfSi(s) → Hf5Si4(s) + Si*", "times": "4/5", "reaction_energy_eV": {"rev-vdW-DF2": 1.03, "r²SCAN+rVV10": 1.21, "optB88-vdW": 0.96, "RPBE": 1.03}}, {"step": "1/2 Hf(s) + Si* → 1/2 HfSi2(s)", "times": "2", "reaction_energy_eV": {"rev-vdW-DF2": -0.97, "r²SCAN+rVV10": -1.07, "optB88-vdW": -0.96, "RPBE": -0.96}}, {"step": "5/6 HfSi2(s) → 1/6 Hf5Si4(s) + Si*", "times": "6/5", "reaction_energy_eV": {"rev-vdW-DF2": 0.35, "r²SCAN+rVV10": 0.36, "optB88-vdW": 0.34, "RPBE": 0.33}}]}, {"dose": "SiCl4", "sum": "Hf5Si4(s) + SiCl4(g) → 5 HfSi(s) + 4 Cl*", "steps": [{"step": "SiCl4(g) → SiCl4*", "rev-vdW-DF2": [-0.64, 0.0, 4.8, 4.8, 4.7], "r²SCAN+rVV10": [-0.68, 0.0, 4.8, 4.8, 4.7], "optB88-vdW": [-0.73, 0.0, 4.8, 4.8, 4.7], "RPBE": [0.19, 0.19, -0.7, -0.1, 0.4]}, {"step": "SiCl4* → SiCl3* + Cl*", "rev-vdW-DF2": [-2.24, 0.23, 10.1, 10.5, 10.8], "r²SCAN+rVV10": [-2.12, 0.33, 9.1, 9.7, 10.1], "optB88-vdW": [-2.25, 0.26, 9.8, 10.3, 10.6], "RPBE": [-1.84, 0.45, 7.8, 8.6, 9.1], "bonds_at_the_saddle": "Si–Cl 2.08 Å", "log10_prefactor": 12.5}, {"step": "SiCl3* → SiCl2* + Cl*", "rev-vdW-DF2": [-0.35, 0.08, 12.0, 12.1, 12.2], "r²SCAN+rVV10": [-0.3, 0.12, 11.6, 11.8, 12.0], "optB88-vdW": [-0.35, 0.07, 12.1, 12.2, 12.3], "RPBE": [-0.27, 0.07, 12.1, 12.3, 12.3], "bonds_at_the_saddle": "Si–Cl 2.87 Å", "log10_prefactor": 12.8}, {"step": "SiCl2* → SiCl* + Cl*", "rev-vdW-DF2": [-0.29, 0.1, 11.8, 12.0, 12.1], "r²SCAN+rVV10": [-0.3, 0.17, 11.0, 11.3, 11.5], "optB88-vdW": [-0.36, 0.06, 12.1, 12.3, 12.4], "RPBE": [-0.42, 0.11, 11.7, 11.9, 12.0], "bonds_at_the_saddle": "Si–Cl 2.88 Å", "log10_prefactor": 12.8}, {"step": "SiCl* → Cl* + Si*", "rev-vdW-DF2": [-0.46, 0.15, 11.3, 11.6, 11.8], "r²SCAN+rVV10": [-0.58, 0.17, 11.1, 11.4, 11.6], "optB88-vdW": [-0.44, 0.18, 11.0, 11.3, 11.5], "RPBE": [-0.55, 0.18, 10.9, 11.3, 11.5], "bonds_at_the_saddle": "Si–Cl 2.59 Å", "log10_prefactor": 12.9}, {"step": "Hf5Si4(s) + Si* → 5 HfSi(s)", "reaction_energy_eV": {"rev-vdW-DF2": -1.03, "r²SCAN+rVV10": -1.21, "optB88-vdW": -0.96, "RPBE": -1.03}}]}, {"dose": "H2", "sum": "10 H2(g) + 4 C2* + 4 Cl* → 4 C2H4(g) + 4 HCl(g)", "steps": [{"step": "H2(g) → H2*", "times": "10", "rev-vdW-DF2": [-0.38, 0.0, 5.8, 5.7, 5.7], "r²SCAN+rVV10": [-0.44, 0.0, 5.8, 5.7, 5.7], "optB88-vdW": [-0.37, 0.0, 5.8, 5.7, 5.7], "RPBE": [-0.18, 0.0, 5.5, 5.4, 5.4]}, {"step": "H2* → 2 H*", "times": "10", "rev-vdW-DF2": [-0.09, 0.58, 7.4, 8.3, 8.9], "r²SCAN+rVV10": [-0.1, 0.61, 7.2, 8.1, 8.7], "optB88-vdW": [-0.05, 0.62, 7.1, 8.0, 8.7], "RPBE": [0.03, 0.65, 6.7, 7.7, 8.4], "bonds_at_the_saddle": "H–H 1.29 Å", "log10_prefactor": 13.4}, {"step": "C2* + H* → CHC*", "times": "4", "rev-vdW-DF2": [-0.2, 0.82, 4.8, 6.3, 7.4], "r²SCAN+rVV10": [-0.22, 0.89, 4.1, 5.7, 6.9], "optB88-vdW": [-0.2, 0.8, 5.0, 6.5, 7.5], "RPBE": [-0.35, 0.82, 4.8, 6.3, 7.4], "bonds_at_the_saddle": "C–H 1.87 Å", "log10_prefactor": 13.5}, {"step": "CHC* + H* → CH2C*", "times": "4", "rev-vdW-DF2": [-0.57, 0.47, 8.1, 9.0, 9.6], "r²SCAN+rVV10": [-0.55, 0.57, 7.1, 8.2, 8.9], "optB88-vdW": [-0.65, 0.48, 8.1, 9.0, 9.6], "RPBE": [-0.74, 0.47, 8.2, 9.1, 9.7], "bonds_at_the_saddle": "C–H 1.67 Å", "log10_prefactor": 13.2}, {"step": "CH2C* + H* → CH2CH*", "times": "4", "rev-vdW-DF2": [-0.22, 0.62, 6.6, 7.7, 8.5], "r²SCAN+rVV10": [-0.26, 0.67, 6.1, 7.3, 8.2], "optB88-vdW": [-0.21, 0.65, 6.3, 7.5, 8.4], "RPBE": [-0.28, 0.61, 6.7, 7.8, 8.6], "bonds_at_the_saddle": "C–H 1.73 Å", "log10_prefactor": 13.2}, {"step": "CH2CH* + H* → C2H4*", "times": "4", "rev-vdW-DF2": [0.14, 0.88, 4.1, 5.8, 6.9], "r²SCAN+rVV10": [0.18, 0.95, 3.4, 5.1, 6.4], "optB88-vdW": [0.04, 0.87, 4.2, 5.8, 7.0], "RPBE": [-0.18, 0.83, 4.6, 6.2, 7.3], "bonds_at_the_saddle": "C–H 1.66 Å", "log10_prefactor": 13.5}, {"step": "C2H4* → C2H4(g)", "times": "4", "rev-vdW-DF2": [0.83, 0.83, 7.2, 8.6, 9.5], "r²SCAN+rVV10": [0.89, 0.89, 6.6, 8.1, 9.1], "optB88-vdW": [0.85, 0.85, 7.0, 8.4, 9.3], "RPBE": [0.27, 0.27, 13.0, 13.1, 13.1], "log10_prefactor": 15.9}, {"step": "Cl* + H* → HCl(g)", "times": "4", "note": "No minimum was found for HCl*, whose pieces stand for it.", "rev-vdW-DF2": [1.99, 1.99, -5.9, -2.2, 0.3], "r²SCAN+rVV10": [2.1, 2.1, -7.0, -3.1, -0.4], "optB88-vdW": [2.07, 2.07, -6.7, -2.9, -0.2], "RPBE": [1.53, 1.53, -0.9, 1.9, 3.8], "log10_prefactor": 15.3}]}]}, "competing_reactions": {"fastest_steps_of_each_reactant_and_ligand": {"Hf(N(CH3)2)3(Cp)*": [{"step": "Hf(N(CH3)2)3(Cp)* → Hf(N(CH3)2)3* + (Cp)*", "values": "as above"}, {"step": "Hf(N(CH3)2)3(Cp)* → Hf(N(CH3)2)2(Cp)* + N(CH3)2*", "note": "Its top is the highest of several saddles.", "rev-vdW-DF2": [-1.54, 0.35, 8.0, 8.7, 9.2], "r²SCAN+rVV10": [-1.56, 0.35, 8.0, 8.7, 9.2], "optB88-vdW": [-1.45, 0.37, 7.8, 8.5, 9.0], "RPBE": [-1.14, 0.63, 5.0, 6.2, 7.1], "bonds_at_the_saddle": "Hf–N 3.20 Å", "log10_prefactor": 11.8}, {"step": "Hf(N(CH3)2)3(Cp)* → Hf(cyclo[CCHCHCHCH])(N(CH3)2)3* + H*", "rev-vdW-DF2": [-1.24, 0.72, 6.7, 7.7, 8.5], "r²SCAN+rVV10": [-1.21, 0.78, 6.1, 7.3, 8.1], "optB88-vdW": [-1.05, 0.81, 5.7, 7.0, 7.8], "RPBE": [-0.39, 1.14, 2.2, 4.0, 5.3], "bonds_at_the_saddle": "C–H 1.50 Å", "log10_prefactor": 14.1}, {"step": "Hf(N(CH3)2)3(Cp)* → Hf(N(CH3)2)3Cp(g)", "rev-vdW-DF2": [1.62, 1.62, 4.2, 7.1, 9.1], "r²SCAN+rVV10": [1.8, 1.8, 2.3, 5.5, 7.7], "optB88-vdW": [1.76, 1.76, 2.7, 5.8, 8.0], "RPBE": [-0.55, 0.0, 13.0, 13.1, 13.1], "log10_prefactor": 21.3}], "SiCl4*": [{"step": "SiCl4* → SiCl4(g)", "rev-vdW-DF2": [0.64, 0.64, 9.6, 10.6, 11.3], "r²SCAN+rVV10": [0.68, 0.68, 9.2, 10.3, 11.0], "optB88-vdW": [0.73, 0.73, 8.7, 9.8, 10.6], "RPBE": [-0.19, 0.0, 13.0, 13.1, 13.1], "log10_prefactor": 16.2}, {"step": "SiCl4* → SiCl3* + Cl*", "values": "as above"}], "H2*": [{"step": "H2* → H2(g)", "values": "as above"}, {"step": "H2* → 2 H*", "values": "as above"}], "N(CH3)2*": [{"step": "N(CH3)2* → CH3NCH2* + H*", "values": "as above"}], "(Cp)*": [{"step": "(Cp)* → cyclo[CCHCHCHCH]* + H*", "values": "as above"}]}, "the_precursor_alone": {"about": "One dose and purge of the precursor on the clean face at 400 °C, in rev-vdW-DF2's simulation.", "gases_given_off_less_taken_up_per_nm2": {"H2(g)": 7.7, "Hf(N(CH3)2)3Cp(g)": -0.81, "HCN(g)": 0.13, "CH3NCH2(g)": 0.015, "HN(CH3)2(g)": 0.0057}, "left_on_each_nm2": {"C2*": 2.4, "N*": 2.3, "Hf(cyclo[CCHCHCHCH])*": 0.46, "CHCHC*": 0.41, "CHCHCHC*": 0.091}, "one_of_its_routes": "Hf(N(CH3)2)3Cp(g) → Hf(cyclo[CCHCHCHCH])* + 3 HCN(g) + 8 H2(g) + 3/2 C2*", "steps": [{"step": "Hf(N(CH3)2)3Cp(g) → Hf(N(CH3)2)3(Cp)*", "values": "as above"}, {"step": "Hf(N(CH3)2)3(Cp)* → Hf(N(CH3)2)2(Cp)* + N(CH3)2*", "values": "as above"}, {"step": "Hf(N(CH3)2)2(Cp)* → Hf(N(CH3)2)(Cp)* + N(CH3)2*", "rev-vdW-DF2": [0.41, 2.4, 4.4, 5.7], "r²SCAN+rVV10": [0.54, 1.22, 0.9, 3.2, 4.7], "optB88-vdW": [0.43, 1.05, 2.7, 4.6, 6.0], "RPBE": [0.01, 0.88, 4.5, 6.1, 7.2], "bonds_at_the_saddle": "Hf–N 3.20 Å", "log10_prefactor": 13.9}, {"step": "Hf(N(CH3)2)(Cp)* → Hf(Cp)* + N(CH3)2*", "rev-vdW-DF2": [1.02, 1.66, -4.0, -1.0, 1.2], "r²SCAN+rVV10": [1.18, 1.72, -4.7, -1.5, 0.7], "optB88-vdW": [1.02, 1.61, -3.4, -0.5, 1.6], "RPBE": [0.74, 1.42, -1.5, 1.1, 3.0], "bonds_at_the_saddle": "Hf–N 3.34 Å", "log10_prefactor": 13.6}, {"step": "Hf(Cp)* → Hf(cyclo[CCHCHCHCH])* + H*", "rev-vdW-DF2": [0.33, 0.95, 3.8, 5.4, 6.4], "r²SCAN+rVV10": [0.35, 1.0, 3.3, 4.9, 6.1], "optB88-vdW": [0.44, 1.0, 3.3, 4.9, 6.0], "RPBE": [0.77, 1.07, 2.6, 4.3, 5.5], "bonds_at_the_saddle": "C–H 1.63 Å", "log10_prefactor": 13.7}, {"step": "N(CH3)2* → CH3NCH2* + H*", "times": "3", "values": "as above"}, {"step": "CH3NCH2* → CH3NCH* + H*", "times": "3", "values": "as above"}, {"step": "CH3NCH* → CH3N* + CH*", "times": "3", "values": "as above"}, {"step": "CH3N* → CH2N* + H*", "times": "3", "values": "as above"}, {"step": "CH2N* → HCN* + H*", "times": "3", "values": "as above"}, {"step": "HCN* → HCN(g)", "times": "3", "values": "as above"}, {"step": "2 CH* → C2H2*", "times": "3/2", "rev-vdW-DF2": [-0.03, 1.25, -0.3, 2.0, 3.6], "r²SCAN+rVV10": [0.04, 1.36, -1.5, 1.1, 2.8], "optB88-vdW": [0.06, 1.3, -0.9, 1.5, 3.2], "RPBE": [0.01, 1.3, -0.9, 1.6, 3.3], "bonds_at_the_saddle": "C–C 2.31 Å", "log10_prefactor": 13.0}, {"step": "C2H2* → CHC* + H*", "times": "3/2", "rev-vdW-DF2": [0.55, 1.28, 1.8, 3.9, 5.4], "r²SCAN+rVV10": [0.55, 1.44, 0.1, 2.5, 4.2], "optB88-vdW": [0.54, 1.22, 2.5, 4.5, 5.9], "RPBE": [0.58, 1.33, 1.2, 3.4, 5.0], "bonds_at_the_saddle": "C–H 2.06 Å", "log10_prefactor": 15.2}, {"step": "CHC* → C2* + H*", "times": "3/2", "values": "as above"}, {"step": "2 H* → H2*", "times": "8", "values": "as above"}, {"step": "H2* → H2(g)", "times": "8", "values": "as above"}]}, "by_thermodynamics": {"about": "Each reactant's most favourable overall reaction by itself or with the film, whatever its rate, among the calculated solids and this network's gases, by rev-vdW-DF2's free energy at 300 °C.", "Hf(N(CH3)2)3Cp": {"reaction": "26 HfSi(s) + Hf(N(CH3)2)3Cp(g) → 13 HfSi2(s) + 11 HfC(s) + 3 HfN(s) + 23/2 H2(g)", "electronic energy, and free energy at 200, 300 and 400 °C with each gas at 1 bar, in eV": {"rev-vdW-DF2": [-9.25, -17.76, -18.91, -20.13], "r²SCAN+rVV10": [-8.19, -16.69, -17.85, -19.06], "optB88-vdW": [-10.23, -18.73, -19.89, -21.1], "RPBE": [-3.2, -11.7, -12.86, -14.07]}, "agreement": "The functionals agree on the sign at 300 °C, where they differ by up to 7.03 eV, or 40% of its mean size."}, "SiCl4": {"reaction": "3 HfSi(s) + SiCl4(g) → 2 HfSi2(s) + HfCl4(g)", "electronic energy, and free energy at 200, 300 and 400 °C with each gas at 1 bar, in eV": {"rev-vdW-DF2": [-1.18, -1.35, -1.38, -1.42], "r²SCAN+rVV10": [-0.95, -1.13, -1.16, -1.19], "optB88-vdW": [-1.26, -1.44, -1.47, -1.5], "RPBE": [-1.27, -1.44, -1.47, -1.51]}, "agreement": "The functionals agree on the sign at 300 °C, where they differ by up to 0.31 eV, or 23% of its mean size."}, "H2": "none"}, "decomposition_in_the_gas": {"method": "Single points in Gaussian bases in our DFT code, on PBE0-D3(BJ) structures, for the single steps that a search with the learned potential OrbMol-v2 found likeliest. Saddles have transition-state theory's rates, and bonds that break without one a ceiling, from rejoining at every collision. The rates are for 10 Pa of the vapour in 100 Pa of N2, and are forward ones alone, so less is lost where the products rejoin. Surfaces, chains and routes of several steps aren't counted, and can be far faster. Against 5 measured rates of silanes' and aluminium alkyls' eliminations at high pressure, the rates were off by a mean factor of 18.1 in ωB97M-V, 19.8 in PBE0-D3(BJ) and 86.0 in r²SCAN-D4. As free-energy barriers, in ωB97M-V, 8 differences between them of over 0.2 eV (0.68 on average) were 29% off, and 100% had the right sign. So ωB97M-V missed our pass mark (tenfold, with differences under 50% off and 85% right in sign). No transition metal's rate was checked, nor the slowing at low pressure. These rates aren't in the simulation.", "Hf(N(CH3)2)3Cp": {"fastest_at_400_°C": "Hf(N(CH3)2)3Cp → Hf(CH3NCH2)(N(CH3)2)Cp + HN(CH3)2", "log10 of the calculated channels' forward rate per second at 200, 300 and 400 °C": {"ωB97M-V": [-5.3, -1.1, 1.3], "PBE0-D3(BJ)": [-4.9, -0.8, 2.1], "r²SCAN-D4": [-5.4, -1.2, 1.8], "ωB97M(2)": [-5.5, -1.2, 1.6]}}, "SiCl4": {"fastest_at_400_°C": "SiCl4 → SiCl3 + Cl", "log10 of a ceiling on the calculated channels' forward rate per second at 200, 300 and 400 °C": {"ωB97M-V": [-33.7, -25.2, -19.3], "PBE0-D3(BJ)": [-31.8, -23.6, -18.0], "r²SCAN-D4": [-31.6, -23.5, -17.9], "ωB97M(2)": [-33.3, -24.9, -19.1], "CCSD(T)": [-32.7, -24.4, -18.6]}}, "H2": {"fastest_at_400_°C": "H2 → 2 H", "log10 of a ceiling on the calculated channels' forward rate per second at 200, 300 and 400 °C": {"ωB97M-V": [-39.8, -31.6, -25.8], "PBE0-D3(BJ)": [-38.0, -30.1, -24.5], "r²SCAN-D4": [-39.4, -31.3, -25.6], "ωB97M(2)": [-39.8, -31.6, -25.8], "CCSD(T)": [-40.2, -31.9, -26.1]}}}}, "simulated_growth": {"about": "Simulated every 25 °C. Growth is the metal's atoms a nm² in the last cycle, and counts from 0.15. It's unlimited, as in chemical vapour deposition, if it's over 30 or if a dose of the precursor by itself still deposits over a quarter as much after 200 to 1,900 s of it, on the shared steps, which lack any traps or routes that this cycle's add. That deposit may then still be changing, by tenfold or more. What one reactant deposits otherwise is named at about that share, and etching is a net loss of the metal. Such rates assume an endless supply of gas. Self-limited growth needn't be saturated, since the cycle may clear the residues that stop a reactant by itself. A window is where growth is self-limited, the metal's share of the deposit is within 9 at.% of the film's, the precursor doesn't go on depositing with its residues, and no foreign solid is named. One is named only if it's favoured at the end of every dose (in unlimited growth, of the precursor's), among the elements and the incomplete set of compounds, nearly all binary, that were calculated. The face also has to hold over one atom a nm² of each of its foreign elements, even if only in whole ligands, so a solid may be favoured within a window too. Of several, the one that gains most for each of its atoms is named, though another may be more stable. All four functionals put every checked deposition from a halide, a carbonyl or RuO4 too far uphill, by about half of its enthalpy's mean size, so a lack of growth, or etching, may be false even where they agree.", "doubt": "At 575 °C in rev-vdW-DF2; 550 to 575 °C in optB88-vdW the deposit's ratio of Si to Hf is over an eighth off 1, so some or all of it is another silicide or the metal, though it counts as HfSi. The precursor's carbon has no sink in the model's main runs, so any that stays shuts the face, and limits the growth by assumption. A lack of deposition by the precursor alone, or a window's upper end, is therefore no sign that it's stable. In the other limit, if its carbon can also become graphite with no barrier, which may be too easy, the precursor alone first goes on depositing at 575 °C in rev-vdW-DF2. Only bare C atoms and chains become graphite, so any other fragments can jam the face, and delay that by over 100 K. In rev-vdW-DF2 at 400 °C a dose converts or removes nearly all of the main solid in the one layer within reach, so with a deeper reach it might go on.", "rev-vdW-DF2": {"outcomes": {"50 to 200 °C": "no growth of HfSi, with solid C favoured", "225 °C": "no growth of HfSi, with solid HfC favoured", "250 °C": "no growth of HfSi, with solid HfN favoured", "275 to 350 °C": "no growth of HfSi, with solid Si3N4 favoured", "375 °C": "no growth of HfSi, with solid HfC favoured", "400 °C": "no growth of HfSi, with solid HfN favoured; a dose converts or removes nearly all of the main solid within reach, so the amounts may depend on that assumed depth", "425 °C": "no growth of HfSi, with solid HfN favoured", "450 °C": "no growth of HfSi, with solid HfC favoured", "475 to 500 °C": "self-limited growth, with solid HfC favoured", "525 °C": "self-limited growth, with solid HfN favoured", "550 to 575 °C": "self-limited growth", "600 °C": "no growth of HfSi", "625 to 650 °C": "etching"}, "°C": [100, 150, 200, 250, 300, 350, 400], "Hf in a cycle": [0, 0, 0, 0, 0, 0.0053, 0.034], "Si in a cycle": [0, 0, 0.032, 0.0059, 0.01, 0.021, 0.11], "Hf from the precursor alone, with no sink for its carbon": [0, 0, 0, 0, 0, 0, 0], "Hf from the precursor alone, if its residues can form solids, and its carbon graphite, with no barrier": [0, 0, 0, 0, 0.0053, 0, 0], "still_changing_in_the_last_cycle": "225 to 400 °C", "C left in broken ligands by its first dose": [2.0, 2.3, 4.4, 5.0, 7.9, 9.9, 8.7], "at_400_°C_where_the_cycles_give_no_growth": {"left_on_each_nm2": {"Si*": 15, "N*": 4.9, "Hf(cyclo[CCHCHCHCH])*": 1.2, "Cl*": 0.08}, "most_limiting_step": "Hf(N(CH3)2)3(Cp)* → Hf(N(CH3)2)3* + (Cp)*, in the dose and purge of Hf(N(CH3)2)3Cp. Its barrier on the bare face is 0.48 eV. Made ten times faster both ways, it raises the growth a few cycles later from 0.034 to 0.13, the most of 37 tried that pile up no residue. Over the last 20 of 200 more cycles the mean growth is 0.13 with that haste, and 0.035 without."}}, "r²SCAN+rVV10": {"outcomes": {"50 °C": "no growth of HfSi, with solid HfC favoured", "75 to 200 °C": "no growth of HfSi, with solid C favoured", "225 to 250 °C": "no growth of HfSi, with solid HfC favoured", "275 to 475 °C": "no growth of HfSi, with solid Si3N4 favoured", "500 to 525 °C": "no growth of HfSi, with solid HfN favoured", "550 °C": "no growth of HfSi, with solid HfC favoured", "575 to 625 °C": "self-limited growth, with solid HfC favoured", "650 °C": "self-limited growth"}, "°C": [100, 150, 200, 250, 300, 350, 400], "Hf in a cycle": [0, 0, 0, 0, 0, 0, 0], "Si in a cycle": [0, 0, 0, 0, 0, 0.02, 0.017], "Hf from the precursor alone, with no sink for its carbon": [0, 0, 0, 0, 0, 0, 0], "Hf from the precursor alone, if its residues can form solids, and its carbon graphite, with no barrier": [0, 0, 0, 0, 0, 0, 0], "still_changing_in_the_last_cycle": "350 to 475 °C", "C left in broken ligands by its first dose": [0.89, 1.1, 1.7, 4.4, 6.5, 10, 10], "at_400_°C_where_the_cycles_give_no_growth": {"left_on_each_nm2": {"Si*": 15, "N*": 7.3, "Hf(cyclo[CCHCHCHCH])*": 2.0}, "most_limiting_step": "Hf(N(CH3)2)3(Cp)* → Hf(N(CH3)2)3* + (Cp)*, in the dose and purge of Hf(N(CH3)2)3Cp. Its barrier on the bare face is 0.48 eV. Made ten times faster both ways, it raises the growth a few cycles later from 0.00076 to 0.0018, the most of 40 tried that pile up no residue. Over the last 20 of 200 more cycles the mean growth is 0.0026 with that haste, and 0.00076 without."}}, "optB88-vdW": {"outcomes": {"50 to 200 °C": "no growth of HfSi, with solid C favoured", "225 to 250 °C": "no growth of HfSi, with solid HfC favoured", "275 °C": "no growth of HfSi, with solid HfN favoured", "300 to 400 °C": "no growth of HfSi, with solid HfC favoured", "425 to 450 °C": "self-limited growth, with solid HfC favoured", "475 to 525 °C": "self-limited growth, with solid HfN favoured", "550 to 575 °C": "self-limited growth", "600 °C": "no growth of HfSi", "625 to 650 °C": "etching"}, "°C": [100, 150, 200, 250, 300, 350, 400], "Hf in a cycle": [0, 0, 0, 0, 0, 0.02, 0.073], "Si in a cycle": [0, 0, 0.0092, 0.049, 0.013, 0.055, 0.073], "Hf from the precursor alone, with no sink for its carbon": [0, 0, 0, 0, 0, 0, 0], "Hf from the precursor alone, if its residues can form solids, and its carbon graphite, with no barrier": [0, 0, 0, 0, 0, 0, 0], "still_changing_in_the_last_cycle": "250 to 400 °C", "earlier_cycles_that_did_grow_where_the_last_doesn't,_if_ten_or_more": {"400 °C": 18}, "C left in broken ligands by its first dose": [0.99, 1.0, 3.1, 4.7, 12, 13, 12], "at_400_°C_where_the_cycles_give_no_growth": {"left_on_each_nm2": {"N*": 13, "Cl*": 3.4, "Hf(cyclo[CCHCHCHCH])*": 0.49, "Si*": 0.13}}}, "RPBE": {"outcomes": {"50 to 650 °C": "no growth of HfSi"}, "°C": [100, 150, 200, 250, 300, 350, 400], "Hf in a cycle": [0, 0, 0, 0, 0, 0, 0], "Si in a cycle": [0, 0, 0, 0, 0, 0, 0], "Hf from the precursor alone, with no sink for its carbon": [0, 0, 0, 0, 0, 0, 0], "Hf from the precursor alone, if its residues can form solids, and its carbon graphite, with no barrier": [0, 0, 0, 0, 0, 0, 0], "C left in broken ligands by its first dose": [0, 0, 0, 0, 0, 0, 0], "at_400_°C_where_the_cycles_give_no_growth": {"left_on_each_nm2": {"Si*": 2.4}}}, "rev-vdW-DF2, if every adsorbate crowds every other": {"50 to 75 °C": "no growth of HfSi, with solid HfC favoured", "100 to 225 °C": "no growth of HfSi, with solid C favoured", "250 °C": "no growth of HfSi, with solid HfC favoured", "275 °C": "no growth of HfSi, with solid HfN favoured", "300 °C": "no growth of HfSi, with solid HfC favoured", "325 to 350 °C": "no growth of HfSi, with solid HfN favoured", "375 to 425 °C": "no growth of HfSi, with solid HfC favoured", "450 to 500 °C": "self-limited growth, with solid HfC favoured", "525 °C": "self-limited growth, with solid HfN favoured", "550 to 650 °C": "self-limited growth"}, "rev-vdW-DF2, if a metal atom can join or leave the film with one halogen, as at a kink": {"50 to 200 °C": "no growth of HfSi, with solid C favoured", "225 °C": "no growth of HfSi, with solid HfC favoured", "250 °C": "no growth of HfSi, with solid HfN favoured", "275 to 350 °C": "no growth of HfSi, with solid Si3N4 favoured", "375 to 400 °C": "no growth of HfSi, with solid HfC favoured", "425 °C": "no growth of HfSi, with solid HfN favoured; a dose converts or removes nearly all of the main solid within reach, so the amounts may depend on that assumed depth", "450 °C": "etching, with solid HfN favoured; a dose converts or removes nearly all of the main solid within reach, so the amounts may depend on that assumed depth", "475 to 500 °C": "etching, with solid HfC favoured; a dose converts or removes nearly all of the main solid within reach, so the amounts may depend on that assumed depth", "525 °C": "etching, with solid HfN favoured; a dose converts or removes nearly all of the main solid within reach, so the amounts may depend on that assumed depth", "550 to 650 °C": "etching; a dose converts or removes nearly all of the main solid within reach, so the amounts may depend on that assumed depth"}}, "one_simulated_cycle": {"about": "Cycle 67 of rev-vdW-DF2's simulation at 475 °C, on each nm². Only the largest amounts are given.", "doses": [{"dose": "Hf(N(CH3)2)3Cp", "gases_given_off_less_taken_up": {"H2(g)": 3.1, "Hf(N(CH3)2)3Cp(g)": -0.29, "HCN(g)": 0.093, "CH3NCH2(g)": 0.0057}, "left_after_its_purge": {"N*": 3.7, "C2*": 1.3, "Cl*": 0.95, "Hf(cyclo[CCHCHCHCH])*": 0.61}, "change_in_solids": {"HfSi(s)": -0.64, "Hf5Si4(s)": 0.14, "Hf3Si2(s)": 0.043}}, {"dose": "SiCl4", "gases_given_off_less_taken_up": {"SiCl4(g)": -1.6, "SiCl2(g)": 1.4, "N2(g)": 0.006}, "left_after_its_purge": {"Cl*": 4.8, "N*": 3.7, "C2*": 1.3, "Hf(cyclo[CCHCHCHCH])*": 0.61}, "change_in_solids": {"HfSi(s)": 1.2, "Hf5Si4(s)": -0.2, "Hf3Si2(s)": -0.064}}, {"dose": "H2", "gases_given_off_less_taken_up": {"H2(g)": -4.9, "HCl(g)": 3.8, "HCN(g)": 0.75, "CH4(g)": 0.7, "C2H4(g)": 0.6, "C2H2(g)": 0.2, "CpH(g)": 0.0056}, "left_after_its_purge": {"N*": 2.9, "Cl*": 0.95, "Hf(cyclo[CCHCHCHCH])*": 0.52}, "change_in_solids": {"HfSi(s)": -0.34, "Hf5Si4(s)": 0.071, "Hf3Si2(s)": 0.022}}]}, "simulated_window_up_to_400_°C": {"rev-vdW-DF2": "none", "r²SCAN+rVV10": "none", "optB88-vdW": "none", "RPBE": "none", "agreement": "No functional has one.", "rev-vdW-DF2, if every adsorbate crowds every other": "none", "rev-vdW-DF2, if the steps whose tops weren't found have no barrier": "none", "rev-vdW-DF2, if a metal atom can join or leave the film with one halogen, as at a kink": "none"}}